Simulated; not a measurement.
{"formula": "BeAlF5", "space_group": "C2/c", "property": "electric field gradients and quadrupole couplings", "method": {"name": "r²SCAN", "program": "dft", "known_error": "In our tests on 74 crystals, 83 quadrupole couplings of various elements lay typically 10% from the measured ones, and within 25% four times in five, though small ones can be far off."}, "notes": ["The gradients are for atoms at rest. Vzz is the tensor's principal value of largest size. A coupling is the size of eQVzz/h, for the isotope's tabulated quadrupole moment Q (Stone, IAEA, INDC(NDS)-0833, 2021). A site's number counts its element's sites in the structure's order.", "The remaining notes are on the crystal's structure and ground state.", "The gap of a halide in r²SCAN is typically 25 to 35% too narrow, by our tests."], "caution": "Some of these results are doubtful; see the notes after them.", "values": {"sites": {"Be": {"Vzz_1e21_V_per_m2": 0.074, "asymmetry": 0.92, "isotope": "9Be", "quadrupole_coupling_size_MHz": 0.095, "highest_NQR_line_MHz": 0.054}, "Al": {"Vzz_1e21_V_per_m2": 0.39, "asymmetry": 0.42, "Vzz_axis": "at 43° to its shortest bond (to F)", "isotope": "27Al", "quadrupole_coupling_size_MHz": 1.37, "highest_NQR_line_MHz": 0.397}, "F1": {"Vzz_1e21_V_per_m2": 11.6, "asymmetry": 0.16}, "F2": {"Vzz_1e21_V_per_m2": 10.5, "asymmetry": 0.19}, "F3": {"Vzz_1e21_V_per_m2": 10.9, "asymmetry": 0.16}}}, "structure": {"cell": {"a": 7.047, "b": 7.027, "c": 6.957, "beta": 119.69}, "sites": [["Be", "4e", 0, 0.3775, 0.25], ["Al", "4a", 0, 0, 0], ["F", "4e", 0, 0.931, 0.25], ["F", "8f", -0.0044, 0.2474, 0.0669], ["F", "8f", 0.2058, 0.5038, 0.3508]], "relaxed_in": "r²SCAN", "starting_structure": "a calculated one from the Alexandria database"}, "ground_state": {"method": "r²SCAN", "program": "dft", "energy_above_hull_meV_per_atom": 5, "magnetic_order": "none"}, "notes_on_the_results": {"notes": ["By Löwdin's projections, Al's p orbital along the axis of Vzz holds 0.34 electrons, and the two across it 0.34 each on average. These counts move charge from anions to cations, so they compare only between sites with like neighbours, and to about 0.03 electron. In our tests an imbalance of under 0.2 electron followed the gradient poorly.", "Where the asymmetry is near 1, Vzz's sign and axis say little."]}, "run_times": {"this_property": ["r²SCAN single point with electric field gradients (14 atoms, 243 k-points): 17 s on 4 vCPUs (Intel Xeon).", "r²SCAN single point (14 atoms, 243 k-points): 18 s on 4 vCPUs (Intel Xeon).", "Together these used 2.3 vCPU-minutes."]}}